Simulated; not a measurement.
{"formula": "Sr2RuO4", "space_group": "I4/mmm", "property": "the elastic constants, and the bulk, shear and Young's moduli, in HSE06", "method": {"name": "small strains in HSE06, starting from the crystal as relaxed in HSE06", "program": "dft", "run_in": "HSE06", "as_run": ["The DFT code strained the relaxed crystal in HSE06. Its stresses aren't corrected for its coarse k-mesh, since r²SCAN may not hold this insulator's state."], "in_general": "The crystal is relaxed in HSE06, with D3 dispersion if its ground state is in HSE06+D3 or has layers, chains or molecules, and strained slightly along each independent direction, in its magnetic order. Each cell's atoms are relaxed on a coarse k-mesh, and r²SCAN's change of stress on a fine one corrects for that, except in magnetic, correlated or nearly gapless insulators. The moduli are Hill's means at 0 K. The DFT code relaxes the crystal and each strained cell's atoms, and gives the stresses. Our own scripts combine them and fit the constants."}, "notes": ["The DFT code strained the relaxed crystal in HSE06. Its stresses aren't corrected for its coarse k-mesh, since r²SCAN may not hold this insulator's state."], "structure": {"cell": {"a": 3.873, "c": 12.709}, "sites": [["Sr", "4e", 0, 0, 0.3526], ["Ru", "2a", 0, 0, 0], ["O", "4c", 0, 0.5, 0], ["O", "4e", 0, 0, 0.1613]], "relaxed_in": "HSE06", "starting_structure": "a measured one from the Crystallography Open Database"}, "values": {"bulk_modulus_in_HSE06_in_GPa": 145, "shear_modulus_in_HSE06_in_GPa": 76, "Young's_modulus_in_HSE06_in_GPa": 195}, "notes_on_the_results": {"notes": ["Elastic constants in GPa (atoms relaxed under strains of about 1%, x along a and y in the plane of a and b, averaged over magnetic domains): C₁₁ = 304, C₁₂ = 73.6, C₁₃ = 74.8, C₃₃ = 256, C₄₄ = 62.3, C₆₆ = 58.9.", "A polycrystal, by Hill's mean: bulk modulus 145 GPa, shear modulus 76.4 GPa, Young's modulus 195 GPa, Poisson's ratio 0.28."]}, "run_times": {"this_calculation": ["HSE06 relaxation in a fixed cell for the elastic constants, 7 runs (14 atoms, 90 k-points, spin-polarised): from 7.7 min (2 steps) to 2.6 h (21 steps) on 16 vCPUs, summing to 4.9 h."]}}